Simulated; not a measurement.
{"material": "amorphous SiO₂/largely crystalline HfO₂ with an oxide layer of 75% Be and 25% Ga", "family": "dipole layers between amorphous silica and largely crystalline hafnia", "design": {"dopant": "Ga", "codopant": "Be", "share": 75}, "added_cations_1e14_per_cm2": {"Be": 5.44, "Ga": 1.81}, "method": "Learned potentials made this structure. NEP89 quenched the two films, and PET-MAD relaxed them, and then, with every mass set to 25 u, melted the middle of the stack at 5000 K, held it at 3200 K for 4.5 ps, cooled it to 1400 K in 9 ps and then to 100 K, and relaxed it. r²SCAN at 500 eV (PAW, Γ point, dipole correction) then relaxed it for up to 12 steps, towards 0.12 eV/Å. Atoms tagged 0 stayed where the potentials put them, and those tagged 2 moved as one body. The undoped stacks' and crystalline oxides' values were calculated beforehand in the DFT code, with the same PAW files. A threshold shift is the vacuum step of a blank, which is the same stack with a layer of HfO₂, less this stack's.", "check_against_measurements": "This method missed its check: for six elements, differences between mean shifts were 0.32 V off, where 0.25 was allowed and predicting no change gives 0.44. That supports a large change's direction, and not its size. The other quantities are unchecked. No measured shift was compared for Be. No measured shift was compared for Ga.", "limits": "There is no silicon channel, gate metal or fixed charge, and the layer was put at the interface by hand. The potentials have no explicit long-range electrostatics. PET-MAD's energies favour large dipoles more than r²SCAN's do, so it probably exaggerates differences between layers. The slab's free faces can set its gap. The melt's height is fixed by an assumed volume for each oxide, which the added thickness mostly repeats.", "note": "This is one small glass. Its step scatters from glass to glass by 0.6 to 1.2 V, depending on the layer, so only the mean of many is a prediction. A state's shares are as the DFT code divides it among the atoms, and another division would give other shares.", "zero_of_the_shifts": "The blank only adds HfO₂ to HfO₂, which should shift nothing, yet its vacuum step lies 0.26 ± 0.05 V from that of the stack with no layer, for an unknown cause. So the zero of these shifts is unsure by about that much, and those from the blank were mostly more negative than the measured ones.", "threshold_shift_of_all_cells_V": {"mean": 0.144, "standard_error": 0.078, "cells": 127, "mean_from_the_stack_with_no_layer": 0.412}, "r2SCAN": {"vacuum_step_hafnia_less_silica_eV": -2.028, "slab_gap_eV": 4.077, "highest_filled_state_shares": {"O": 0.94, "Si": 0.0, "Hf": 0.06, "Ga": 0.0, "Be": 0.0}, "lowest_empty_state_shares": {"O": 0.38, "Si": 0.0, "Hf": 0.62, "Ga": 0.0, "Be": 0.0}, "threshold_shift_V": 0.251, "largest_force_left_eV_per_angstrom": 0.117, "dopants": {"Be": {"effective_coordination_number": 2.98, "oxygen_bond_angstrom": 1.561, "share_of_its_oxygens_on_Si": 0.6, "share_of_its_oxygens_on_Hf": 0.4}, "Ga": {"effective_coordination_number": 3.89, "oxygen_bond_angstrom": 1.863, "share_of_its_oxygens_on_Si": 0.67, "share_of_its_oxygens_on_Hf": 0.17}}, "Si_O_Si_bridges": 37, "oxygens_on_one_Si": 22, "O_O_bonds": 0}, "structure_from_the_learned_potentials": {"cell_angstrom": [10.5, 10.5, 28.0], "elements": "O O Si O Si Si Si O O O O Si O O O O O O O Si O Si O Si O Si Si O O Si O Si O O O O O Si O O Si O Si Si O O Si O O O O Si Si O O O Si O Si O O O O O O O O Si O Si Si O O O O O Hf O O Hf Hf Hf O O Hf O O O O O Hf O O Hf Hf Hf Hf O O O O O Hf O Hf O O O Hf O O O O O O O Hf Hf Hf Hf Hf O Hf Hf O O O O O O Hf O O Hf O O O Hf O O Hf O O O O O Ga O O O Be Be O Be O Be Be Be O O Ga", "tags": "10101110010010010110101010010010010000111011101000000100111001110110001011212111111121122221121212111121122121122222111111212111111121111221111111111111111111111", "positions_angstrom": [[3.866, 1.448, 9.935], [4.858, 1.587, 7.55], [4.838, 6.681, 9.392], [4.294, 5.002, 6.628], [0.604, 3.308, 11.433], [2.072, 1.099, 12.962], [2.784, 6.566, 13.732], [9.667, 4.363, 6.033], [8.791, 8.791, 8.176], [1.312, 1.864, 11.755], [9.619, 6.216, 7.696], [8.195, 3.984, 6.653], [4.025, 5.485, 10.031], [8.882, 0.385, 5.081], [7.023, 5.058, 6.297], [9.818, 3.32, 10.446], [2.601, 3.229, 5.817], [2.049, 1.967, 14.378], [4.108, 3.708, 11.95], [2.325, 1.642, 5.918], [7.422, 6.368, 18.42], [7.65, 1.052, 5.927], [10.004, 0.092, 14.996], [9.894, 7.629, 8.432], [9.811, 9.849, 17.667], [5.708, 5.776, 6.885], [1.197, 8.036, 6.157], [9.755, 8.67, 12.339], [0.794, 8.129, 7.754], [0.125, 5.529, 6.602], [5.335, 7.816, 10.443], [8.999, 10.402, 8.182], [2.305, 1.253, 7.521], [5.833, 8.872, 12.741], [0.942, 1.291, 5.175], [7.701, 0.554, 7.479], [5.988, 5.991, 8.473], [3.509, 1.893, 8.427], [7.415, 2.203, 10.206], [7.665, 7.544, 11.227], [3.209, 4.864, 11.269], [0.524, 9.231, 5.304], [6.462, 8.661, 11.201], [3.233, 8.013, 16.879], [0.2, 3.835, 12.931], [8.339, 3.732, 8.25], [6.573, 5.568, 14.596], [3.242, 3.494, 8.437], [4.696, 9.592, 6.993], [5.389, 7.23, 6.223], [7.774, 2.646, 5.874], [4.857, 0.524, 6.292], [4.173, 8.086, 6.901], [9.148, 6.045, 12.369], [3.883, 7.493, 8.395], [3.593, 0.827, 5.308], [8.269, 3.591, 9.897], [2.965, 8.007, 18.512], [9.306, 7.426, 11.478], [1.544, 5.079, 7.262], [6.196, 0.616, 5.394], [7.558, 4.767, 10.72], [3.668, 0.835, 12.616], [10.016, 7.329, 10.037], [0.556, 6.672, 5.536], [9.205, 0.371, 9.709], [7.113, 6.813, 15.497], [10.387, 0.167, 5.661], [2.803, 8.039, 6.04], [2.924, 4.26, 7.032], [8.05, 0.806, 10.775], [10.269, 0.291, 7.272], [7.435, 4.224, 14.518], [8.352, 1.086, 20.156], [6.103, 4.498, 21.095], [6.045, 1.431, 12.723], [1.828, 6.244, 22.072], [5.119, 6.323, 19.609], [5.343, 5.052, 15.567], [1.635, 6.065, 18.287], [5.524, 5.845, 17.423], [1.278, 9.869, 18.367], [4.108, 7.391, 14.161], [8.58, 7.918, 20.099], [9.514, 0.996, 21.85], [9.475, 2.651, 17.485], [7.685, 1.654, 14.822], [6.102, 0.998, 21.102], [8.3, 2.746, 22.196], [3.158, 7.996, 22.033], [6.991, 6.25, 20.477], [1.535, 1.153, 17.123], [10.23, 5.185, 14.849], [1.829, 9.742, 22.075], [4.081, 8.045, 20.25], [6.992, 2.747, 20.477], [0.896, 2.619, 18.441], [8.298, 6.24, 22.192], [6.875, 4.09, 17.493], [0.327, 4.582, 18.917], [4.124, 0.654, 17.876], [2.335, 6.726, 16.508], [9.515, 4.496, 21.837], [1.591, 3.828, 16.848], [3.249, 0.986, 16.074], [3.154, 0.994, 22.023], [0.077, 2.738, 21.133], [2.687, 5.075, 14.384], [6.992, 9.748, 20.48], [8.404, 4.386, 20.01], [0.491, 7.837, 18.649], [8.297, 9.742, 22.203], [0.076, 6.243, 21.136], [0.076, 9.742, 21.145], [6.101, 7.998, 21.104], [0.789, 4.491, 22.909], [4.1, 4.464, 20.151], [4.13, 1.014, 20.134], [6.384, 2.917, 15.848], [8.86, 4.54, 18.032], [1.348, 3.872, 14.919], [2.573, 6.149, 20.183], [9.514, 7.996, 21.845], [9.014, 8.025, 18.124], [3.156, 4.498, 22.021], [2.489, 9.398, 16.458], [4.513, 2.443, 15.684], [2.634, 9.787, 20.195], [9.471, 7.841, 15.302], [1.746, 4.285, 10.83], [5.858, 10.001, 17.236], [5.085, 9.728, 19.593], [0.788, 0.996, 22.919], [8.769, 0.649, 16.338], [3.795, 5.0, 18.135], [1.621, 10.123, 13.256], [0.752, 0.917, 19.423], [1.827, 2.743, 22.07], [0.787, 7.99, 22.917], [7.519, 9.454, 15.99], [0.223, 8.99, 14.01], [5.119, 2.747, 19.597], [2.604, 2.822, 20.055], [1.434, 7.405, 13.974], [4.887, 7.87, 16.937], [8.573, 0.988, 12.268], [4.632, 2.049, 11.49], [6.81, 1.255, 17.163], [4.825, 10.282, 15.294], [6.913, 10.085, 10.647], [7.948, 8.097, 15.41], [7.499, 5.8, 11.837], [6.324, 6.178, 13.071], [7.57, 1.49, 13.282], [9.712, 6.184, 17.197], [9.864, 5.059, 13.349], [5.327, 7.439, 13.308], [9.889, 6.409, 15.666], [7.286, 9.284, 18.505], [2.97, 6.199, 12.156], [5.139, 0.011, 13.513]]}, "structure_after_r2SCAN": {"cell_angstrom": [10.5, 10.5, 28.0], "elements": "O O Si O Si Si Si O O O O Si O O O O O O O Si O Si O Si O Si Si O O Si O Si O O O O O Si O O Si O Si Si O O Si O O O O Si Si O O O Si O Si O O O O O O O O Si O Si Si O O O O O Hf O O Hf Hf Hf O O Hf O O O O O Hf O O Hf Hf Hf Hf O O O O O Hf O Hf O O O Hf O O O O O O O Hf Hf Hf Hf Hf O Hf Hf O O O O O O Hf O O Hf O O O Hf O O Hf O O O O O Ga O O O Be Be O Be O Be Be Be O O Ga", "tags": "10101110010010010110101010010010010000111011101000000100111001110110001011212111111121122221121212111121122121122222111111212111111121111221111111111111111111111", "positions_angstrom": [[3.806, 1.41, 9.927], [4.858, 1.587, 7.55], [4.797, 6.632, 9.38], [4.294, 5.002, 6.628], [0.497, 3.247, 11.319], [1.884, 1.052, 12.882], [2.548, 6.525, 13.533], [9.667, 4.363, 6.033], [8.791, 8.791, 8.176], [1.143, 1.781, 11.654], [9.619, 6.216, 7.696], [8.195, 3.984, 6.653], [3.987, 5.427, 9.996], [8.882, 0.385, 5.081], [7.023, 5.058, 6.297], [9.67, 3.252, 10.42], [2.601, 3.229, 5.817], [1.81, 1.952, 14.275], [3.913, 3.688, 11.934], [2.325, 1.642, 5.918], [7.204, 6.267, 18.201], [7.65, 1.052, 5.927], [9.786, 0.073, 14.913], [9.894, 7.629, 8.432], [9.607, 9.765, 17.52], [5.708, 5.776, 6.885], [1.197, 8.036, 6.157], [9.523, 8.683, 12.346], [0.794, 8.129, 7.754], [0.125, 5.529, 6.602], [5.22, 7.747, 10.486], [8.999, 10.402, 8.182], [2.305, 1.253, 7.521], [5.753, 8.854, 12.683], [0.942, 1.291, 5.175], [7.701, 0.554, 7.479], [5.988, 5.991, 8.473], [3.509, 1.893, 8.427], [7.281, 2.168, 10.113], [7.573, 7.531, 11.107], [3.048, 4.797, 11.139], [0.524, 9.231, 5.304], [6.373, 8.648, 11.14], [2.966, 7.912, 16.667], [0.142, 3.854, 12.797], [8.339, 3.732, 8.25], [6.381, 5.487, 14.417], [3.242, 3.494, 8.437], [4.696, 9.592, 6.993], [5.389, 7.23, 6.223], [7.774, 2.646, 5.874], [4.857, 0.524, 6.292], [4.173, 8.086, 6.901], [9.011, 6.039, 12.289], [3.883, 7.493, 8.395], [3.593, 0.827, 5.308], [8.146, 3.555, 9.863], [2.731, 7.921, 18.293], [9.195, 7.433, 11.435], [1.544, 5.079, 7.262], [6.196, 0.616, 5.394], [7.42, 4.721, 10.677], [3.488, 0.805, 12.582], [10.0, 7.359, 10.046], [0.556, 6.672, 5.536], [9.153, 0.367, 9.714], [6.915, 6.721, 15.345], [10.387, 0.167, 5.661], [2.803, 8.039, 6.04], [2.924, 4.26, 7.032], [7.936, 0.796, 10.708], [10.269, 0.291, 7.272], [7.224, 4.132, 14.338], [8.124, 0.979, 19.929], [5.868, 4.377, 20.872], [5.868, 1.408, 12.677], [1.594, 6.123, 21.849], [4.892, 6.204, 19.392], [5.132, 4.965, 15.364], [1.384, 5.861, 18.042], [5.302, 5.77, 17.221], [1.068, 9.758, 18.191], [3.879, 7.366, 13.894], [8.345, 7.8, 19.884], [9.279, 0.874, 21.627], [9.231, 2.524, 17.334], [7.482, 1.599, 14.742], [5.867, 0.876, 20.88], [8.065, 2.624, 21.974], [2.923, 7.875, 21.811], [6.756, 6.129, 20.254], [1.316, 1.121, 16.975], [10.031, 5.133, 14.715], [1.594, 9.62, 21.853], [3.839, 7.919, 20.027], [6.757, 2.625, 20.255], [0.659, 2.507, 18.33], [8.063, 6.119, 21.97], [6.64, 3.985, 17.324], [0.04, 4.441, 18.837], [3.827, 0.535, 17.713], [2.044, 6.649, 16.292], [9.28, 4.375, 21.614], [1.304, 3.928, 16.776], [2.997, 0.886, 15.891], [2.919, 0.872, 21.8], [-0.158, 2.616, 20.911], [2.511, 5.049, 14.237], [6.757, 9.626, 20.258], [8.141, 4.276, 19.81], [0.274, 7.736, 18.479], [8.062, 9.62, 21.98], [-0.159, 6.122, 20.914], [-0.159, 9.62, 20.922], [5.866, 7.876, 20.881], [0.554, 4.37, 22.687], [3.867, 4.352, 19.933], [3.898, 0.892, 19.912], [6.133, 2.839, 15.689], [8.646, 4.424, 17.852], [1.169, 3.872, 14.806], [2.336, 6.021, 19.958], [9.279, 7.875, 21.623], [8.843, 7.926, 17.911], [2.921, 4.376, 21.799], [2.204, 9.296, 16.233], [4.261, 2.349, 15.552], [2.418, 9.657, 19.994], [9.264, 7.795, 15.318], [1.641, 4.149, 10.62], [5.61, 9.907, 17.074], [4.863, 9.604, 19.356], [0.553, 0.875, 22.696], [8.528, 0.594, 16.25], [3.57, 4.898, 17.913], [1.45, 10.078, 13.234], [0.55, 0.793, 19.278], [1.593, 2.622, 21.847], [0.552, 7.869, 22.694], [7.265, 9.39, 15.805], [0.037, 8.967, 13.991], [4.871, 2.627, 19.391], [2.36, 2.719, 19.833], [1.189, 7.341, 13.807], [4.619, 7.75, 16.705], [8.409, 1.002, 12.212], [4.48, 2.043, 11.488], [6.526, 1.173, 17.036], [4.601, 10.182, 15.173], [6.811, 10.064, 10.564], [7.718, 8.034, 15.271], [7.375, 5.798, 11.735], [6.157, 6.148, 12.913], [7.389, 1.474, 13.206], [9.586, 6.038, 17.073], [9.755, 5.041, 13.206], [5.159, 7.41, 13.134], [9.72, 6.34, 15.561], [7.083, 9.185, 18.296], [2.633, 6.129, 11.961], [4.973, -0.047, 13.419]]}, "run_times": ["melt and quench of 2 cells with the learned potential PET-MAD, 64 runs (161 atoms): 1,880 to 5,848 s each on 4 vCPUs (AMD EPYC, Intel Xeon).", "r²SCAN relaxation, 127 runs (161 atoms): 128 to 845 s each on 16 vCPUs (AMD EPYC, Intel Xeon).", "HSE06 single point, 4 runs (161 atoms): 317 to 617 s each on 16 vCPUs (AMD EPYC)."]}